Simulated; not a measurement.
{"material": "amorphous Si₅₉Al₃₆P₅ oxide", "family": "silicate glasses and oxynitrides", "design": {"base": "Si", "second": "Al", "second_percent": 36, "third": "P", "third_percent": 5, "fourth": null, "fourth_percent": 0, "nitrogen": 0}, "nominal_atomic_percent": {"Al": 12.65, "O": 64.85, "P": 1.76, "Si": 20.74}, "method": "One cell of this glass, which learned potentials quenched from the melt and DFT then relaxed. One cell's values scatter about the glass's. Springs kept the hot anions from pairing. So fast a quench leaves more disorder than a real glass has, and the composition may really crystallise or unmix. VASP then calculated the cells in r²SCAN+rVV10 at one k-point, without spin. A cell counts as relaxed if no force is over 0.15 eV/Å. A learned potential proposes how the ions follow a strain or a field, and directions in which it slides are pinned. That can leave one cell's modulus a fifth too high. The moduli are Voigt's averages, an upper bound. Neighbours are counted within 1.32 times the cation's usual distance to its three nearest anions, and their means are over the cations. The mean bond length averages each kind of bond's median. The formation energy is from the elements' crystals and molecules, whose runs had their own cutoff and k-meshes, with no correction. The electrons' responses are plain r²SCAN's. The spectrum is of independent electrons on a finer mesh, with the empty bands raised by HSE06's shift. Tauc's line is fitted where α is 30,000 to 200,000 per cm, and no gap is given where it ends well below the cells' lowest transitions. The index is at 633 nm, from ε∞ in a finite field, with that spectrum's dispersion.", "check_against_measurements": {"summary": "Against measurements on dense films and bulk glasses of oxides and oxynitrides, this method's mean error, and its root-mean-square error in a change, were: density 1% low and 5% (45 cases); Young's modulus 18% low and 21% (29 cases); index 1% high and 3% (34 cases); dielectric constant κ 3% low and 37% (76 cases); Tauc gap 13% low and 23% (31 cases, and 1 with no value). Over amorphous materials of all sorts, they were 1% high and 2% for 50 bond lengths, and 1% high and 13% for 53 coordination numbers. No formation energy or thermal conductivity was compared.", "properties": {"density": {"bar": "met", "least_change_taken_as_resolved": "12%"}, "Young's modulus": {"bar": "missed, with an error in a change of 21% (23% among films), against a bar of 11% and 64% for predicting no change", "least_change_taken_as_resolved": "26%"}, "refractive index": {"bar": "missed, with an error in a change of 4.1% among films, against a bar of 3.5% and 19% for predicting no change", "least_change_taken_as_resolved": "7%"}, "dielectric constant κ": {"bar": "missed, with an error in a change of 37% (45% among films), against a bar of 15% and 90% for predicting no change", "least_change_taken_as_resolved": "57%"}, "Tauc gap": {"bar": "missed, with an error in a change of 23%, against a bar of 9% and 39% for predicting no change", "least_change_taken_as_resolved": "26%"}, "mean bond length": {"bar": "missed, with an error in a change of 2.7% among films, against a bar of 2% and 22% for predicting no change", "least_change_taken_as_resolved": "4%"}, "mean coordination number": {"bar": "missed, with an error in a change of 13% (15% among films), against a bar of 10% and 69% for predicting no change", "least_change_taken_as_resolved": "17%"}}}, "atoms_in_the_cell": {"Al": 12, "O": 63, "P": 2, "Si": 20}, "density_g_per_cm3": 2.616, "youngs_modulus_gpa": 89.17, "mean_coordination": 4.059, "mean_bond_length_angstrom": 1.662, "formation_energy_ev_per_atom": -2.993, "bulk_modulus_gpa": 57.665, "shear_modulus_gpa": 35.89, "failures": [], "structure_from_the_learned_potential": {"cubic_cell_side_angstrom": 10.766, "positions_angstrom": {"Al": [[1.621, 4.273, 8.88], [5.237, 3.257, 0.145], [6.996, 10.502, 6.499], [4.472, 7.887, 4.06], [1.45, 6.887, 9.443], [10.076, 3.491, 1.49], [6.122, 3.301, 5.282], [3.949, 7.481, 7.539], [7.205, 4.411, 2.553], [3.51, 9.452, 9.371], [0.449, 2.592, 5.942], [5.882, 5.945, 9.466]], "O": [[1.04, 5.812, 8.079], [7.556, 6.119, 6.538], [3.01, 0.326, 5.133], [6.507, 5.853, 1.885], [7.268, 9.742, 4.992], [1.108, 10.049, 0.404], [6.125, 4.378, 9.977], [0.625, 6.973, 5.815], [5.293, 0.138, 6.603], [2.548, 10.49, 8.385], [1.204, 8.166, 2.145], [5.187, 6.89, 0.024], [3.031, 6.031, 6.549], [2.796, 10.233, 2.424], [9.717, 1.968, 2.161], [9.515, 3.0, 6.338], [9.197, 0.577, 4.345], [4.915, 5.951, 7.952], [6.672, 10.002, 10.059], [4.653, 9.739, 4.156], [6.464, 2.019, 4.135], [1.17, 4.227, 6.044], [0.223, 7.929, 9.906], [5.013, 8.649, 8.558], [8.475, 6.607, 4.132], [2.569, 5.844, 1.977], [2.822, 7.807, 8.917], [7.064, 3.172, 6.711], [9.352, 7.103, 1.695], [5.8, 7.031, 4.809], [10.666, 10.487, 8.982], [8.528, 9.351, 2.768], [4.23, 10.066, 0.041], [6.183, 3.103, 1.842], [0.347, 6.091, 3.363], [9.019, 4.626, 2.581], [9.252, 9.389, 0.263], [2.82, 7.32, 4.034], [0.157, 3.452, 9.047], [0.332, 10.596, 2.877], [3.635, 3.763, 0.662], [4.242, 1.519, 3.025], [4.672, 3.978, 5.948], [9.756, 8.831, 5.024], [5.399, 1.635, 10.352], [8.96, 5.311, 8.631], [3.874, 8.594, 6.188], [7.06, 8.103, 1.032], [4.938, 7.777, 2.329], [0.883, 1.325, 7.053], [7.429, 9.289, 7.637], [1.0, 3.804, 1.377], [0.561, 2.116, 4.285], [8.494, 2.701, 8.629], [7.198, 7.203, 8.973], [9.515, 7.643, 7.447], [6.173, 0.414, 1.72], [6.846, 4.661, 4.324], [9.11, 3.903, 0.116], [8.151, 0.957, 6.922], [3.159, 3.903, 8.187], [1.919, 5.374, 10.293], [0.751, 9.372, 6.866]], "P": [[5.884, 7.143, 1.361], [8.337, 2.438, 7.111]], "Si": [[4.005, 4.761, 7.14], [9.547, 6.158, 2.992], [1.333, 9.762, 1.972], [9.397, 3.877, 9.326], [3.583, 0.168, 3.593], [1.756, 6.863, 2.937], [5.838, 1.686, 2.691], [1.375, 5.733, 6.47], [10.67, 9.467, 10.226], [2.319, 4.606, 0.976], [4.18, 10.126, 5.797], [8.382, 6.589, 7.85], [6.595, 8.892, 8.891], [8.684, 9.817, 4.296], [5.592, 0.16, 0.16], [10.367, 1.195, 3.403], [7.138, 6.199, 4.973], [1.044, 10.699, 7.803], [10.516, 8.263, 6.305], [8.598, 8.514, 1.438]]}}, "structure_relaxed_by_dft": {"cubic_cell_side_angstrom": 10.747, "positions_angstrom": {"Al": [[1.628, 4.252, 8.873], [5.233, 3.251, 0.151], [6.986, 10.49, 6.494], [4.467, 7.894, 4.076], [1.454, 6.864, 9.433], [10.05, 3.485, 1.498], [6.118, 3.287, 5.271], [3.943, 7.467, 7.516], [7.191, 4.406, 2.551], [3.507, 9.43, 9.344], [0.446, 2.59, 5.917], [5.87, 5.935, 9.457]], "O": [[1.052, 5.791, 8.067], [7.544, 6.101, 6.536], [2.999, 0.35, 5.133], [6.49, 5.844, 1.894], [7.238, 9.718, 4.988], [1.104, 10.042, 0.387], [6.123, 4.366, 9.96], [0.622, 6.955, 5.803], [5.288, 0.157, 6.602], [2.554, 10.471, 8.35], [1.224, 8.155, 2.115], [5.164, 6.87, 0.034], [3.034, 6.021, 6.534], [2.781, 10.244, 2.422], [9.671, 1.956, 2.149], [9.499, 2.998, 6.322], [9.166, 0.575, 4.338], [4.915, 5.942, 7.938], [6.659, 9.987, 10.044], [4.647, 9.75, 4.151], [6.464, 1.996, 4.138], [1.175, 4.212, 6.024], [0.224, 7.907, 9.887], [5.008, 8.63, 8.538], [8.457, 6.607, 4.127], [2.577, 5.829, 1.991], [2.816, 7.792, 8.892], [7.055, 3.162, 6.703], [9.329, 7.084, 1.681], [5.784, 7.021, 4.823], [10.643, 10.46, 8.943], [8.496, 9.331, 2.756], [4.213, 10.027, 0.045], [6.184, 3.095, 1.838], [0.347, 6.101, 3.362], [9.005, 4.616, 2.589], [9.227, 9.37, 0.246], [2.813, 7.329, 4.04], [0.163, 3.437, 9.043], [0.304, 10.562, 2.857], [3.636, 3.75, 0.674], [4.236, 1.54, 3.012], [4.671, 3.972, 5.928], [9.731, 8.814, 5.008], [5.367, 1.626, 10.344], [8.953, 5.3, 8.618], [3.873, 8.587, 6.169], [7.034, 8.084, 1.02], [4.936, 7.769, 2.346], [0.881, 1.331, 7.03], [7.426, 9.273, 7.624], [0.993, 3.797, 1.392], [0.557, 2.105, 4.26], [8.489, 2.692, 8.613], [7.191, 7.192, 8.968], [9.507, 7.635, 7.438], [6.16, 0.399, 1.724], [6.836, 4.65, 4.32], [9.088, 3.907, 0.127], [8.148, 0.954, 6.912], [3.167, 3.893, 8.179], [1.921, 5.357, 10.286], [0.766, 9.36, 6.827]], "P": [[5.864, 7.129, 1.367], [8.327, 2.434, 7.099]], "Si": [[4.01, 4.749, 7.127], [9.529, 6.152, 2.988], [1.331, 9.754, 1.955], [9.384, 3.87, 9.32], [3.57, 0.195, 3.589], [1.762, 6.862, 2.935], [5.838, 1.679, 2.687], [1.377, 5.718, 6.455], [10.648, 9.448, 10.195], [2.318, 4.593, 0.991], [4.17, 10.129, 5.796], [8.375, 6.579, 7.842], [6.589, 8.874, 8.876], [8.652, 9.794, 4.285], [5.573, 0.149, 0.168], [10.333, 1.184, 3.387], [7.124, 6.187, 4.971], [1.046, 10.682, 7.772], [10.5, 8.25, 6.286], [8.572, 8.496, 1.423]]}}, "run_times": ["melt and quench on the learned potential PET-MAD-S 1.6 (with VASP's single points, to correct its pressure), 6 runs (97 to 99 atoms): 5,275 to 6,835 s each on 4 vCPUs (AMD EPYC).", "r²SCAN+rVV10 relaxation in VASP, 6 runs (97 to 99 atoms): 232 to 835 s each on 16 vCPUs (AMD EPYC, Intel Xeon).", "r²SCAN response to a field in VASP, 4 runs (97 to 99 atoms): 688 to 1,645 s each on 16 vCPUs (AMD EPYC).", "r²SCAN+rVV10 force constants in VASP, 4 runs (97 to 99 atoms): 328 to 751 s each on 16 vCPUs (AMD EPYC, Intel Xeon).", "r²SCAN+rVV10 elastic constants in VASP, 6 runs (97 to 99 atoms): 708 to 1,402 s each on 16 vCPUs (AMD EPYC, Intel Xeon).", "HSE06 levels in VASP, 4 runs (97 to 99 atoms): 106 to 217 s each on 16 vCPUs (AMD EPYC, Intel Xeon).", "r²SCAN optical spectrum in VASP, 4 runs (97 to 99 atoms): 352 to 527 s each on 16 vCPUs (AMD EPYC, Intel Xeon).", "r²SCAN response to a field in VASP (again, by damped steps, as the Born charges had missed their sum rule) (97 atoms): 1,147 s on 16 vCPUs (Intel Xeon)."]}